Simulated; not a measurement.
{"formula": "BaCaSi4", "space_group": "Pbam", "property": "relaxed structure and formation energy", "method": {"name": "r²SCAN", "program": "dft", "known_error": "On alloys and other crystals with few anions or none in our tests, it missed measured formation enthalpies by 0.05 eV per atom and volumes by 1.5% on average. Its competing phases and elements may have used any of our builds. Put on one zero, their energies agreed within 0.13 meV per atom in nine of ten, but about one magnetic run in fifty ended in another state."}, "notes": ["The hull is built from a list of measured and predicted phases of these elements, in the same method. Most of those were relaxed by a learned potential and then loosely by DFT, which in a few left the potential's cell as it was.", "The states at the Fermi level are averaged over about 0.1 eV.", "A label such as Si1 counts that element's sites, in the structure's order.", "The formation energy is relative to bcc Ba, fcc Ca and diamond Si.", "Our list of phases has no other structure of this formula, so none was compared."], "structure": {"cell": {"a": 8.029, "b": 15.123, "c": 4.693}, "sites": [["Ba", "4g", 0.1172, 0.1486, 0], ["Ca", "4g", 0.1263, 0.4109, 0], ["Si", "4h", 0.0377, 0.6957, 0.5], ["Si", "4h", 0.1226, 0.5448, 0.5], ["Si", "4h", 0.128, 0.9571, 0.5], ["Si", "4h", 0.2372, 0.8083, 0.5]], "relaxed_in": "r²SCAN", "before_relaxation": {"source": "a calculated one from the Alexandria database", "space_group": "Pbam", "cell": {"a": 7.888, "b": 15.635, "c": 4.671}, "sites": [["Ba", "4g", 0.119, 0.1508, 0], ["Ca", "4g", 0.1273, 0.4117, 0], ["Si", "4h", 0.0383, 0.6933, 0.5], ["Si", "4h", 0.1241, 0.5444, 0.5], ["Si", "4h", 0.1263, 0.9559, 0.5], ["Si", "4h", 0.2328, 0.8089, 0.5]]}}, "values": {"formation_energy_eV_per_atom": -0.342, "energy_above_hull_meV_per_atom": 102, "cohesive_energy_eV_per_atom": 4.14, "band_gap_eV": 0.0, "states_at_fermi_level_per_eV_per_atom": 0.45, "unenhanced_sommerfeld_coefficient_mJ_per_K2_per_mol_of_atoms": 1.07, "density_g_per_cm3": 3.38, "volume_Å3_per_atom": 23.74, "magnetic_order": "none", "dimensions_of_bonding": 3, "is_polar": false, "nearest_neighbours_Å": {"Si–Si": 2.34, "Ca–Si": 3.02, "Ba–Si": 3.46}, "neighbours": {"Ba": "14 Si at 3.46 to 3.75 Å and 4 Ca at 3.97 to 4.19 Å", "Ca": "10 Si at 3.02 to 3.15 Å, 1 Ca at 3.37 Å and 4 Ba at 3.97 to 4.19 Å", "Si1": "3 Si (1 at 2.34, 1 at 2.38 and 1 at 2.41 Å), 2 Ca at 3.14 Å and 4 Ba (2 at 3.55 and 2 at 3.70 Å)", "Si2": "3 Si (1 at 2.38, 1 at 2.39 and 1 at 2.40 Å), 4 Ca (2 at 3.10 and 2 at 3.15 Å) and 2 Ba at 3.51 Å", "Si3": "3 Si (1 at 2.40, 1 at 2.42 and 1 at 2.43 Å), 2 Ca at 3.14 Å and 4 Ba (2 at 3.46 and 2 at 3.73 Å)", "Si4": "3 Si (1 at 2.34, 1 at 2.41 and 1 at 2.42 Å), 2 Ca at 3.02 Å and 4 Ba (2 at 3.56 and 2 at 3.75 Å)"}, "lowest_mixture_of_other_formulas": [{"formula": "BaSi2", "space_group": "Pnma", "share_of_atoms": 0.5, "formation_energy_eV_per_atom": -0.456, "structure_is_from": "the Materials Project"}, {"formula": "CaSi2", "space_group": "R-3m", "share_of_atoms": 0.5, "formation_energy_eV_per_atom": -0.431, "structure_is_from": "the Materials Project"}], "energy_above_that_mixture_meV_per_atom": 102}, "notes_on_the_results": {"notes": ["DFT reaches this structure both by itself and after a learned potential has taken the relaxation's first steps. No distortion of lower symmetry was looked for, except any that an order of spins or orbitals brings, so the crystal may be unstable against one.", "No moments survive from a start with parallel spins."]}, "run_times": {"relaxation_and_ground_state": ["The learned potential PET-MAD, first guess at the structure, which DFT may not use (24 atoms): 11 s on 4 vCPUs (Intel Xeon).", "r²SCAN single point, 3 runs (24 atoms): from 30 s (16 k-points, spin-polarised) to 34 s (64 k-points, light settings) on 4 vCPUs (AMD EPYC), summing to 95 s.", "r²SCAN single point, 2 runs (24 atoms): 16 s (160 k-points) and 16 s (64 k-points, spin-polarised, light settings) on 16 vCPUs (AMD EPYC).", "r²SCAN relaxation, 3 runs (24 atoms): from 12 s (24 k-points, 4 steps) to 33 s (160 k-points, 8 steps) on 16 vCPUs (AMD EPYC), summing to 68 s.", "r²SCAN single point with band energies (24 atoms, 80 k-points, bands at 98 k-points): 20 s on 16 vCPUs (AMD EPYC).", "Together these used 39 vCPU-minutes."]}}